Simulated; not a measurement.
{"formula": "Cu2Fe3V(PO4)6", "space_group": "P1", "property": "refractive index and optical absorption", "method": {"name": "r²SCAN+U by independent particles, moved to HSE06's gap, without excitons, local fields, phonons or spin–orbit coupling", "program": "dft", "known_error": "We have no test on magnets, and in our tests on 54 other crystals with direct gaps over 1.2 eV, it missed the refractive index measured below the gap by 3% on average."}, "notes": ["The onsets share the error of HSE06's gap. In our tests on 44 magnetic insulators of 3d metals, HSE06 missed the measured gap, mostly an edge of absorption, by 0.7 eV on average, and was usually too wide.", "Coordinates of k are in the reciprocal axes of the conventional cell.", "The remaining notes are on the crystal's structure and ground state.", "r²SCAN binds monovalent Cu in oxides too weakly against divalent Cu and the metal, by about 0.1 eV for each Cu atom in our test against measurement. So it makes Cu₂O unstable against CuO and Cu, though the real one is stable.", "r²SCAN+U can choose the wrong magnetic order, or give one to a crystal that really has none."], "caution": "Some of these results are doubtful; see the notes after them.", "values": {"refractive_index_at_long_wavelengths": 1.95, "electronic_permittivity": 3.8, "refractive_index_at_589_nm": 2.08, "refractive_index_at_589_nm_by_polarisation": {"at 51° from c": 1.98, "at 49° from a": 2.09, "at 31° from b": 2.16}, "birefringence_at_long_wavelengths": 0.121, "birefringence_at_589_nm": 0.18, "abbe_number": null, "onset_of_direct_absorption_at_1_per_μm_eV": 2.48, "onset_above_band_gap_eV": 0.07, "onset_of_direct_absorption_at_10_per_μm_eV": 3.16, "direct_absorption_at_589_nm_per_μm": 0, "efficiency_of_an_ideal_solar_cell_0.5_μm_thick_by_direct_absorption_percent": 12.3}, "structure": {"cell": {"a": 8.277, "b": 8.281, "c": 8.544, "alpha": 117.94, "beta": 92.34, "gamma": 118.22}, "sites": [["Cu", "1a", 0, 0, 0], ["Cu", "1a", 0.4955, 0.0005, 0.497], ["Fe", "1a", 0.3627, 0.2908, 0.6463], ["Fe", "1a", 0.639, 0.7083, 0.3466], ["Fe", "1a", 0.8576, 0.2905, 0.1474], ["V", "1a", 0.1398, 0.7034, 0.8441], ["P", "1a", 0.0553, 0.7857, 0.5305], ["P", "1a", 0.2475, 0.4792, 0.0332], ["P", "1a", 0.4513, 0.2001, 0.2422], ["P", "1a", 0.5469, 0.792, 0.7457], ["P", "1a", 0.758, 0.5242, 0.9657], ["P", "1a", 0.9448, 0.2074, 0.4646], ["O", "1a", 0.0226, 0.5688, 0.3864], ["O", "1a", 0.0823, 0.8229, 0.73], ["O", "1a", 0.0849, 0.299, 0.0507], ["O", "1a", 0.1046, 0.1897, 0.5259], ["O", "1a", 0.17, 0.5876, 0.967], ["O", "1a", 0.2495, 0.0162, 0.0771], ["O", "1a", 0.2536, 0.9685, 0.551], ["O", "1a", 0.3192, 0.3714, 0.886], ["O", "1a", 0.3749, 0.7965, 0.8177], ["O", "1a", 0.4008, 0.6729, 0.2246], ["O", "1a", 0.4428, 0.1671, 0.4063], ["O", "1a", 0.4824, 0.4183, 0.2986], ["O", "1a", 0.5073, 0.5684, 0.6726], ["O", "1a", 0.542, 0.8328, 0.5887], ["O", "1a", 0.6, 0.3382, 0.7741], ["O", "1a", 0.606, 0.1722, 0.1705], ["O", "1a", 0.7027, 0.6572, 0.1178], ["O", "1a", 0.7413, 0.9664, 0.9101], ["O", "1a", 0.745, 0.0422, 0.4563], ["O", "1a", 0.842, 0.4274, 0.0259], ["O", "1a", 0.8867, 0.8043, 0.4934], ["O", "1a", 0.9188, 0.6963, 0.9298], ["O", "1a", 0.9365, 0.1773, 0.2748], ["O", "1a", 0.9938, 0.4417, 0.6242]], "relaxed_in": "r²SCAN+U (U = 2.5 eV on Fe and 1 eV on V)", "starting_structure": "a calculated one from the Materials Project"}, "ground_state": {"method": "r²SCAN+U", "program": "dft", "energy_above_hull_meV_per_atom": 50, "magnetic_order": "ferrimagnetic"}, "notes_on_the_results": {"notes": ["Every transition is moved up by 1.40 eV, which makes the least direct gap 2.41 eV, as in HSE06. That is also its band gap, to within 0.02 eV.", "The transition across r²SCAN+U's least direct gap, at the zone-boundary point k = (0.5, 0, −0.5), is forbidden or nearly so: its Kane energy 2|p|²/m is under 0.01 eV. No transition at that point up to 3.0 eV higher has a mean Kane energy of 1 eV.", "The polarisations' onsets lie close together: their spread, from where one reaches 1 per μm to where all do, is 0.05 eV.", "Up to 9 eV, the mean ε₂, smoothed by 0.1 eV, has peaks of 3.2 at 3.7 eV and 2.9 at 4.8 eV.", "The mean index rises by 0.1625 from 656 to 486 nm, for an Abbe number of 6.7, which doesn't count, since the crystal absorbs at or near those wavelengths.", "Sunlight (AM1.5G) offers 7.5 mA/cm² above the band gap of 2.40 eV, of which a film 500 nm thick on a mirror, with no reflection at its front, absorbs 6.4. With only the radiative loss of a perfect absorber with that gap, a film's efficiency would be 12.3%. That is as uncertain as the absorption near the edge.", "The shift exceeds the gap that it corrects, so the strength of the absorption near the edge is uncertain. Where that absorption is strong, the index is uncertain too, even at long wavelengths. In a magnet one shift for all transitions is crude, and those within an ion's own shell, which colour many such crystals, are missing.", "The remaining notes are on the crystal's structure and ground state.", "The crystal's relaxation began in space group R3 with 36 atoms in the primitive cell, and didn't keep that symmetry.", "The crystal has moments on Cu, which has no U, and in our tests on such compounds the gap in r²SCAN+U was typically a third of HSE06's."]}, "run_times": {"this_property": ["HSE06 single point with band energies (36 atoms, 3×3×3 k-mesh, bands at 8 k-points, spin-polarised): 2.2 min on 32 vCPUs (AMD EPYC).", "r²SCAN+U single point with independent-particle optics (36 atoms, 5×5×5 k-mesh, 256 bands, k·p interpolation between the k-points, spin-polarised): 6.1 min on 16 vCPUs (AMD EPYC).", "r²SCAN+U single point with independent-particle optics (36 atoms, 5×5×5 k-mesh, 1 k-point for the optics, 65 empty bands, spin-polarised): 4.6 min on 16 vCPUs (AMD EPYC).", "Together these used 4.1 vCPU-hours."]}}